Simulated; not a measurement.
{"formula": "In3AlSb4", "space_group": "I-42m", "property": "point defect", "of": {"defect": "Al on In's site", "site": ["In", "4d", 0, 0.5, 0.25]}, "method": {"name": "r²SCAN+rVV10 supercell at one k-point, searched from several starting structures in PBEsol, corrected for its size, and set against HSE06's band edges", "program": "VASP 6.6.1, with our DFT code for the band edges and the permittivity, and pydefect 0.10.1 for the correction", "known_error": "This sort of defect wasn't checked systematically, but donors' levels deeper than 0.1 eV were 0.4 eV from measured ones on average, and anion vacancies' 0.6 eV; formation energies were 0.5 eV off for Schottky and Frenkel pairs, nearly all in halides, and a like calculation of neutral oxygen vacancies was 0.8 eV off."}, "notes": ["Charges from +2 to −2 were calculated, in a supercell of 48 atoms whose images lie 12.0 Å apart. There, at one mean-value k-point, away from Γ, VASP relaxed 14 defect structures with PBEsol, and then, with r²SCAN+rVV10, the best at each charge that the defect held. A relaxation stops, often at its first step in the second functional, once it is predicted to gain under 4 meV more in the first or 8 meV in the second, and that gain is counted. One that runs out of steps may have up to 50 meV left. The size correction (after Kumagai and Oba) uses a static permittivity of 15.1 to 15.2 by axis. Of two sites it is on the one that is lowest at a charge of 0, by 0.04 eV in PBEsol. Its other charges were started only there, and on another site its levels may differ.", "An electron that might trap itself beside it wasn't sought. Only the nearest neighbours are listed, so longer bonds may be left out.", "The remaining notes are on the crystal's structure and ground state.", "Without spin–orbit coupling, a narrow gap in r²SCAN+rVV10 of a compound of Sb, Te, Hg or Tl can be too wide as well as too narrow.", "With spin–orbit coupling a gap in r²SCAN+rVV10 is usually too narrow, so it needn't be nearer the real one than the gap without."], "structure": {"cell": {"a": 6.425, "c": 12.845}, "sites": [["In", "2a", 0, 0, 0], ["In", "4d", 0, 0.5, 0.25], ["Al", "2b", 0, 0, 0.5], ["Sb", "8i", 0.2395, 0.2395, 0.3792]], "relaxed_in": "r²SCAN+rVV10", "starting_structure": "a guess, made by putting other elements into another crystal's structure, and relaxing or resizing it with learned potentials"}, "values": {"host_band_gap_eV": 0.83, "stable_charges": [0], "transition_levels": [], "formation_energy_with_fermi_level_at_valence_band_top_eV": {"0": 0.05}, "formation_energy_with_fermi_level_in_mid_gap_eV": 0.05, "growth_for_these_energies": {"favours_the_defect": "most", "chemical_potentials_from_elements_at_0_K_eV": {"Al": -0.48, "In": -0.4}, "in_equilibrium_with": ["solid InSb from the Materials Project", "solid InAlSb₂ from Alexandria"]}}, "ground_state": {"method": "r²SCAN+rVV10", "program": "our DFT code", "energy_above_hull_meV_per_atom": 1, "magnetic_order": "none"}, "notes_on_the_results": {"notes": ["Aligned by the mean electrostatic potential, HSE06's valence-band top lies 0.15 eV below r²SCAN+rVV10's, and its conduction-band bottom 0.10 eV above r²SCAN+rVV10's, whose gap is 0.59 eV with the supercell's settings. These values leave out spin–orbit coupling, which narrows the ground state's gap by 0.22 eV. Unless it is said below, a deep level stays put while those edges move, so its depth changes by that edge's shift.", "The defect is neutral at every Fermi level, with no level in the gap.", "At a charge of 0, it has 4 Sb at 2.69 Å, where In had 4 Sb at 2.81 Å."]}, "run_times": {"this_property": ["Our DFT code, r²SCAN single point, 2 runs (8 atoms): 7 s (32 k-points) and 11 s (147 k-points) on 4 vCPUs (AMD EPYC).", "Our DFT code, r²SCAN single point with band energies, 3 runs (8 atoms): from 11 s (5×5×5 k-mesh, bands at 3 k-points) to 20 s (5×5×5 k-mesh, bands at 61 k-points) on 4 vCPUs, summing to 48 s.", "Our DFT code, HSE06 single point with band energies (8 atoms, 75 k-points, bands at 1 k-point): 52 s on 16 vCPUs (AMD EPYC).", "Our DFT code, r²SCAN DFPT Γ-point phonons, permittivity and Born charges with their ground state (8 atoms, 147 k-points, further k-points of its own for the field's response): 71 s on 16 vCPUs (AMD EPYC).", "pydefect, finite-size charge corrections, 11 runs: 2 to 3 s each on 4 vCPUs (AMD EPYC), summing to 30 s.", "Its runs, timed or not, include those on the perfect crystal, and any on an element, but not those behind its hull of competing phases."]}}